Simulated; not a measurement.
{"formula": "Pd", "space_group": "Fm-3m", "property": "sound speeds, the Debye temperature, and rough estimates of the thermal conductivity", "method": {"name": "Christoffel's equation for sound, starting from the crystal as relaxed in r²SCAN+rVV10", "program": "dft", "run_in": "r²SCAN+rVV10", "by_quantity": ["Debye temperature, longitudinal speed of sound, transverse speed of sound: r²SCAN+rVV10, from the elastic constants"], "in_general": "The elastic constants, from strained cells in the ground state's own method, give the speeds and the Debye temperature. Cahill's model gives the conductivity of a glass, and Slack's formula a rough one for the crystal, with no scattering calculated and the anharmonicity guessed from Poisson's ratio. In our test on 51 measured crystals, with r²SCAN's elastic constants, Slack's was typically off by a factor of 2.6, either way. The ground state's own program gives the stresses. Our own scripts fit the elastic constants to them, and apply the published formulas."}, "values": {"longitudinal_sound_speed_of_a_polycrystal_in_km/s": 4.83, "shear_sound_speed_of_a_polycrystal_in_km/s": 2.28, "Debye_mean_of_the_sound_speeds_in_km/s": 2.55, "highest_sound_speed_in_any_direction_in_km/s": 5.06, "lowest_sound_speed_in_any_direction_in_km/s": 1.84, "acoustic_impedance_of_a_polycrystal_in_MRayl": 57.8, "Debye_temperature_from_the_elastic_constants_in_K": 309, "least_lattice_thermal_conductivity_at_300_K_by_Cahill's_model_in_W/(m_K)": 0.79, "lattice_thermal_conductivity_at_300_K_by_Slack's_formula_in_W/(m_K)": null}, "structure": {"cell": {"a": 3.894}, "sites": [["Pd", "4a", 0, 0, 0]], "relaxed_in": "r²SCAN+rVV10", "starting_structure": "a measured one from the Crystallography Open Database"}, "notes_on_the_results": {"notes": ["Sound, from the elastic constants by the DFT code's r²SCAN+rVV10: in a polycrystal 4.83 km/s lengthwise and 2.28 in shear, from a bulk modulus of 196 GPa, a shear modulus of 62.3 GPa and a density of 11.97 g/cm³. Its acoustic impedance is 57.8 MRayl.", "The three waves' speeds in km/s are 4.57, 2.64 and 2.64 along a. Over all directions they range from 1.84 to 5.06.", "Debye temperature: 309 K, from a mean speed of 2.55 km/s, which is over the single crystal's directions and weights the slowest waves most.", "Cahill's model gives 0.79 W/(m K) at 300 K for the conductivity that its lattice would have as a glass, which is roughly the least that it could have.", "In r²SCAN+rVV10 it is a metal, whose electrons carry and scatter heat, so Slack's estimate is left out."]}, "run_times": {"this_calculation": ["r²SCAN+rVV10 relaxation in a fixed cell for the elastic constants, 2 runs (1 atom, 30×30×30 k-mesh, spin-polarised, 1 step): 26 to 35 s each on 16 vCPUs (AMD EPYC).", "r²SCAN+rVV10 relaxation in a fixed cell for the elastic constants (1 atom, 30×30×30 k-mesh, spin-polarised, 1 step): 14 s on 4 vCPUs (AMD EPYC).", "Together these used 17 vCPU-minutes."]}}